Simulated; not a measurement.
{"formula": "V2RuPt2", "space_group": "C2/m", "property": "plasma frequency and Fermi velocity", "method": {"name": "r²SCAN", "program": "The DFT code and BoltzTraP2 26.3.1", "known_error": "In our tests on 28 metals, its plasma frequencies missed the measured ones by 13% in the median and were mostly too high, most of all in the magnets Fe and FeSn, at 1.7 and 2.6 times the measured."}, "notes": ["BoltzTraP2 interpolated the bands from 1139 irreducible k-points. The sums over the Fermi surface are at 300 K, without spin–orbit coupling. The plasma frequency is Drude's, unscreened. All electrons are taken to have one mean free path λ, which isn't calculated. Correlations that make electrons heavier are left out.", "These are the figures of the magnetic order that is given, and can change much with that order.", "The remaining notes are on the crystal's structure and ground state.", "r²SCAN can give a metal moments that are too large, or that the real one lacks, and can choose the wrong order."], "values": {"plasma_frequency_eV": 3.07, "rms_fermi_velocity_1e5_m_per_s": 2.68, "resistivity_times_mean_free_path_1e-16_ohm_m2": 16.0, "lowest_plasma_frequency_eV": 2.35, "highest_plasma_frequency_eV": 3.43, "resistivity_times_mean_free_path_along_best_axis_1e-16_ohm_m2": 12.6, "resistivity_times_mean_free_path_along_worst_axis_1e-16_ohm_m2": 25.0}, "structure": {"cell": {"a": 8.452, "b": 3.83, "c": 5.942, "beta": 132.59}, "sites": [["V", "4i", 0.4096, 0, 0.1986], ["Ru", "2a", 0, 0, 0], ["Pt", "4i", 0.202, 0, 0.612]], "relaxed_in": "r²SCAN", "starting_structure": "a calculated one from the Alexandria database"}, "ground_state": {"method": "r²SCAN", "program": "dft", "energy_above_hull_meV_per_atom": 95, "magnetic_order": "antiferromagnetic"}, "notes_on_the_results": {"notes": ["The plasma frequency is 3.43 eV along b, 3.30 normal to the ab plane and 2.35 along a, with a root mean square of 3.07. On their own k-mesh, these sums have 0.71 states per eV and atom at the Fermi level.", "The resistivity times λ is 12.6 × 10⁻¹⁶ Ω m² along b, 14.7 at 7° from the normal to the ab plane and 25.0 at 7° from a, with a harmonic mean of 16.0."]}, "run_times": {"this_property": ["r²SCAN single point with band energies, 6 runs (10 atoms, 648 k-points, spin-polarised): from 22 s (bands at 163 k-points) to 46 s (bands at 320 k-points) on 16 vCPUs (AMD EPYC), summing to 3.5 min.", "BoltzTraP2, band interpolation and Boltzmann transport, 3 runs (10 atoms, 16 bands): from 6 s (163 irreducible k-points) to 11 s (1,139 irreducible k-points) on 4 vCPUs (AMD EPYC), summing to 24 s.", "Together these used 58 vCPU-minutes."]}}